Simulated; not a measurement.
{"formula": "NaV(SO4)2", "space_group": "C2/m", "property": "infrared spectrum", "method": {"name": "r²SCAN+U (U = 1 eV on V), from the harmonic vibrations at Γ and the Born charges, with those charges from Berry phases, and with the electronic permittivity in HSE06", "program": "dft", "known_error": "In our tests of r²SCAN on 200 measured infrared and Raman lines of 41 crystals, half of the frequencies were within 1.6% and nine in ten within 7%, soft ones worst, but no intensity was compared with a measurement; none of those tests was on a magnet."}, "notes": ["In our tests HSE06's electronic permittivity was 5% below the measured one in MnO, and 7 to 25% below PBEsol+U's in four oxides.", "By symmetry, the optical modes are 9Ag + 6Bg, seen in Raman spectra alone; and 7Au + 11Bu, seen in infrared spectra alone.", "Only a few kinds of bond are examined in naming a mode's motion, so it may also stretch others.", "The magnetic order has less symmetry than the atoms, and the modes are averaged over its domains, so any splitting that it causes is left out.", "The lines are at their harmonic, transverse frequencies. Stability away from Γ wasn't calculated. Intensities are areas, averaged over directions and for a mole of the formula as it's written. A relative one has the largest as 100, and is null where symmetry forbids the line. Brackets give the direction of the field that is absorbed. Only the main shares of the kinetic energy are given.", "The remaining notes are on the crystal's structure and ground state.", "In our tests on oxides, the gap in r²SCAN with a U missed measured ones by 0.5 eV on average, and was about as often too wide as too narrow.", "r²SCAN+U can choose the wrong magnetic order, or give one to a crystal that really has none."], "caution": "The crystal's structure or ground state is in some doubt; see the notes after the results.", "values": {"infrared_active_lines": 18, "strongest_line_cm-1": 961, "its_intensity_km_per_mol": 3015, "total_intensity_km_per_mol": 9652, "highest_polar_longitudinal_frequency_cm-1": 1322, "lines": [{"frequency_cm-1": 82, "symmetry": "Au (∥ b)", "relative_intensity": 2, "raman_active": false, "kinetic_energy": "Na 73%, O 24%"}, {"frequency_cm-1": 93, "symmetry": "Bg", "relative_intensity": null, "raman_active": true, "kinetic_energy": "O 97%", "motion": "turns SO₄ groups"}, {"frequency_cm-1": 131, "symmetry": "Ag", "relative_intensity": null, "raman_active": true, "kinetic_energy": "O 79%, S 21%", "motion": "shifts SO₄ groups"}, {"frequency_cm-1": 133, "symmetry": "Au (∥ b)", "relative_intensity": 0, "raman_active": false, "kinetic_energy": "O 78%, Na 17%", "motion": "turns SO₄ groups"}, {"frequency_cm-1": 143, "symmetry": "Bu (⊥ b)", "relative_intensity": 0, "raman_active": false, "kinetic_energy": "Na 66%, O 23%"}, {"frequency_cm-1": 160, "symmetry": "Bu (⊥ b)", "relative_intensity": 4, "raman_active": false, "kinetic_energy": "Na 51%, O 41%"}, {"frequency_cm-1": 171, "symmetry": "Ag", "relative_intensity": null, "raman_active": true, "kinetic_energy": "O 70%, S 30%", "motion": "shifts SO₄ groups"}, {"frequency_cm-1": 179, "symmetry": "Bg", "relative_intensity": null, "raman_active": true, "kinetic_energy": "O 85%", "motion": "shifts SO₄ groups"}, {"frequency_cm-1": 199, "symmetry": "Au (∥ b)", "relative_intensity": 0, "raman_active": false, "kinetic_energy": "O 94%", "motion": "turns SO₄ groups"}, {"frequency_cm-1": 211, "symmetry": "Bu (⊥ b)", "relative_intensity": 3, "raman_active": false, "kinetic_energy": "Na 63%, O 32%"}, {"frequency_cm-1": 226, "symmetry": "Bg", "relative_intensity": null, "raman_active": true, "kinetic_energy": "O 91%", "motion": "turns SO₄ groups"}, {"frequency_cm-1": 285, "symmetry": "Au (∥ b)", "relative_intensity": 33, "raman_active": false, "kinetic_energy": "V 63%, O 36%"}, {"frequency_cm-1": 302, "symmetry": "Bu (⊥ b)", "relative_intensity": 15, "raman_active": false, "kinetic_energy": "V 71%, O 21%"}, {"frequency_cm-1": 314, "symmetry": "Ag", "relative_intensity": null, "raman_active": true, "kinetic_energy": "O 84%, S 16%", "motion": "turns SO₄ groups"}, {"frequency_cm-1": 428, "symmetry": "Bu (⊥ b)", "relative_intensity": 8, "raman_active": false, "kinetic_energy": "V 60%, O 34%", "motion": "stretches V–O"}, {"frequency_cm-1": 448, "symmetry": "Ag", "relative_intensity": null, "raman_active": true, "kinetic_energy": "O 100%", "motion": "bends SO₄ groups"}, {"frequency_cm-1": 452, "symmetry": "Bu (⊥ b)", "relative_intensity": 0, "raman_active": false, "kinetic_energy": "O 91%", "motion": "bends SO₄ groups"}, {"frequency_cm-1": 479, "symmetry": "Bg", "relative_intensity": null, "raman_active": true, "kinetic_energy": "O 99%", "motion": "bends SO₄ groups"}, {"frequency_cm-1": 482, "symmetry": "Au (∥ b)", "relative_intensity": 6, "raman_active": false, "kinetic_energy": "O 97%", "motion": "bends SO₄ groups"}, {"frequency_cm-1": 582, "symmetry": "Ag", "relative_intensity": null, "raman_active": true, "kinetic_energy": "O 71%, S 29%", "motion": "bends SO₄ groups"}, {"frequency_cm-1": 584, "symmetry": "Bu (⊥ b)", "relative_intensity": 7, "raman_active": false, "kinetic_energy": "O 74%, S 26%", "motion": "bends SO₄ groups"}, {"frequency_cm-1": 597, "symmetry": "Bg", "relative_intensity": null, "raman_active": true, "kinetic_energy": "O 71%, S 29%", "motion": "bends SO₄ groups"}, {"frequency_cm-1": 611, "symmetry": "Au (∥ b)", "relative_intensity": 0, "raman_active": false, "kinetic_energy": "O 67%, S 27%", "motion": "bends SO₄ groups"}, {"frequency_cm-1": 679, "symmetry": "Ag", "relative_intensity": null, "raman_active": true, "kinetic_energy": "O 80%, S 20%", "motion": "bends SO₄ groups"}, {"frequency_cm-1": 681, "symmetry": "Bu (⊥ b)", "relative_intensity": 7, "raman_active": false, "kinetic_energy": "O 73%, S 22%", "motion": "bends SO₄ groups"}, {"frequency_cm-1": 880, "symmetry": "Bg", "relative_intensity": null, "raman_active": true, "kinetic_energy": "O 56%, S 44%", "motion": "stretches S–O antisymmetrically"}, {"frequency_cm-1": 961, "symmetry": "Au (∥ b)", "relative_intensity": 100, "raman_active": false, "kinetic_energy": "O 55%, S 45%", "motion": "stretches S–O antisymmetrically"}, {"frequency_cm-1": 978, "symmetry": "Bu (⊥ b)", "relative_intensity": 25, "raman_active": false, "kinetic_energy": "O 86%", "motion": "stretches S–O"}, {"frequency_cm-1": 988, "symmetry": "Ag", "relative_intensity": null, "raman_active": true, "kinetic_energy": "O 84%, S 16%", "motion": "stretches S–O"}, {"frequency_cm-1": 1079, "symmetry": "Ag", "relative_intensity": null, "raman_active": true, "kinetic_energy": "O 77%, S 23%", "motion": "stretches S–O"}, {"frequency_cm-1": 1084, "symmetry": "Bu (⊥ b)", "relative_intensity": 65, "raman_active": false, "kinetic_energy": "O 70%, S 29%", "motion": "stretches S–O antisymmetrically"}, {"frequency_cm-1": 1244, "symmetry": "Bu (⊥ b)", "relative_intensity": 45, "raman_active": false, "kinetic_energy": "O 59%, S 41%", "motion": "stretches S–O antisymmetrically"}, {"frequency_cm-1": 1313, "symmetry": "Ag", "relative_intensity": null, "raman_active": true, "kinetic_energy": "O 56%, S 44%", "motion": "stretches S–O antisymmetrically"}]}, "structure": {"cell": {"a": 8.081, "b": 5.177, "c": 7.074, "beta": 90.33}, "sites": [["Na", "2a", 0, 0, 0], ["V", "2c", 0, 0, 0.5], ["S", "4i", 0.3588, 0, 0.7214], ["O", "4i", 0.2427, 0, 0.5603], ["O", "4i", 0.2816, 0, 0.9041], ["O", "8j", 0.0313, 0.2667, 0.2965]], "relaxed_in": "r²SCAN+U (U = 1 eV on V)", "starting_structure": "a measured one from the Crystallography Open Database"}, "ground_state": {"method": "r²SCAN+U", "program": "dft", "energy_above_hull_meV_per_atom": 0, "magnetic_order": "antiferromagnetic", "kind_of_order_is_decided_in_this_method": false}, "notes_on_the_results": {"notes": ["The Born charges, as means over directions and each element's atoms, are 1.21 for Na, 3.77 for V, 4.08 for S and −1.64 for O. A line's dipole needn't follow from the mean Born charges, since their principal values run from 2.80 to 4.59 for V and from −3.41 to −0.86 for O.", "The remaining notes are on the crystal's structure and ground state.", "The magnetic order is undecided, since the lowest states are too close to rank with confidence.", "The gap depends on the order: in r²SCAN+U and on the same k-points, another state, with a net moment of 2.0 μB per formula unit, has a gap that is 0.36 eV narrower."]}, "run_times": {"this_property": ["r²SCAN+U finite-difference Γ-point phonons with their ground state (24 atoms, 54 k-points, spin-polarised): 11 min on 16 vCPUs (AMD EPYC).", "r²SCAN+U single point with Berry-phase polarisation, 37 runs (24 atoms, 96 k-points, spin-polarised): 18 s to 2.6 min each on 16 vCPUs, summing to 29 min.", "HSE06 single point (24 atoms, 16 k-points, spin-polarised): 4.8 min on 16 vCPUs (AMD EPYC).", "HSE06 DFPT permittivity and Born charges with their ground state (24 atoms, 16 k-points, further k-points of its own for the field's response, spin-polarised): 4.2 min on 32 vCPUs (AMD EPYC).", "Together these used 14 vCPU-hours."]}}